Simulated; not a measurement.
{"formula": "C16H8O8Th", "space_group": "C2/c", "property": "relaxed structure and formation energy", "method": {"name": "r²SCAN+rVV10", "program": "our DFT code", "known_error": "On molecular and organic crystals with hydrogen in our tests, none with a Hubbard U, it put 14 formation energies 0.1 eV per atom below their measured enthalpies, and made volumes 5% too small, on average. Its competing phases and elements may have used any of our builds. Put on one zero, their energies agreed within 0.13 meV per atom in nine of ten, but about one magnetic run in fifty ended in another state."}, "notes": ["The values with spin–orbit coupling rest on a further run, with no atom moved. All the others leave it out. In our tests on ThN and ThTe, the coupling raised the formation energy by 0.01 eV per atom in our DFT code, but by 0.06 and 0.03 in VASP.", "The hull is built from a list of measured and predicted phases of these elements, in the same method. Most of those were relaxed by a learned potential and then loosely by DFT, which in a few left the potential's cell as it was.", "In our tests the cohesive energies of Th to Cm missed by up to 1 eV per atom.", "The formation energy leaves out zero-point energy, which matters with so much hydrogen.", "An organic compound can lie far above the hull and still keep, since its bonds change only over high barriers.", "The groups are judged by their atoms' distances, and leave out bonds to metals.", "A label such as H1 counts that element's sites, in the structure's order.", "The formation energy is relative to fcc Th, H₂ molecules, graphite and O₂ molecules.", "Our list of phases has no other structure of this formula, so none was compared.", "Thorium has no stable isotope, so this crystal is radioactive.", "The gap in r²SCAN+rVV10 is typically 20 to 30% too narrow, by our tests."], "values": {"formation_energy_eV_per_atom": -0.727, "energy_above_hull_meV_per_atom": 185, "cohesive_energy_eV_per_atom": 5.91, "band_gap_eV": 3.15, "gap_is_direct": true, "least_direct_gap_eV": 3.15, "density_g_per_cm3": 2.15, "volume_Å3_per_atom": 13.12, "magnetic_order": "none", "formation_energy_with_spin_orbit_eV_per_atom": -0.727, "band_gap_with_spin_orbit_eV": 3.15, "least_direct_gap_with_spin_orbit_eV": 3.15, "covalent_groups_of_non_metals_per_formula_unit": {"C8H4O4": 2}, "dimensions_of_bonding": 3, "is_polar": false, "nearest_neighbours_Å": {"H–C": 1.08, "C–O": 1.26, "C–C": 1.38, "Th–O": 2.37}, "neighbours": {"Th": "8 O (4 at 2.37, 2 at 2.44 and 2 at 2.45 Å) [ThO₈ square antiprism]", "H1, H2, H3 and H4": "1 C at 1.08 Å", "C1, C2, C6 and C8": "1 H at 1.08 Å and 2 C at 1.38 to 1.40 Å (C–C–C 120°)", "C3 and C7": "2 O at 1.26 to 1.27 Å (123 to 124° apart) and 1 C at 1.48 to 1.49 Å", "C4 and C5": "3 C at 1.40 to 1.49 Å", "O1, O2, O3 and O4": "1 C at 1.26 to 1.27 Å and 1 Th at 2.37 to 2.45 Å"}, "lowest_mixture_of_other_formulas": [{"formula": "C", "share_of_atoms": 0.455}, {"formula": "H2O", "space_group": "R-3", "share_of_atoms": 0.364, "formation_energy_eV_per_atom": -1.067, "structure_is_from": "the Materials Project"}, {"formula": "Th(CO3)2", "space_group": "C2/c", "share_of_atoms": 0.136, "formation_energy_eV_per_atom": -2.423, "structure_is_by_analogy": true}, {"formula": "ThO2", "space_group": "Fm-3m", "share_of_atoms": 0.045, "formation_energy_eV_per_atom": -4.249, "structure_is_from": "the Materials Project"}], "energy_above_that_mixture_meV_per_atom": 185}, "structure": {"cell": {"a": 11.655, "b": 17.941, "c": 9.182, "beta": 115.55}, "sites": [["Th", "4e", 0, 0.0203, 0.25], ["H", "8f", 0.0914, 0.4298, 0.0516], ["H", "8f", 0.1442, 0.4273, 0.5424], ["H", "8f", 0.1272, 0.1651, 0.7731], ["H", "8f", 0.2489, 0.2295, 0.2663], ["C", "8f", 0.0505, 0.4285, 0.1373], ["C", "8f", 0.0801, 0.4272, 0.4149], ["C", "8f", 0.1107, 0.1279, 0.0479], ["C", "8f", 0.1308, 0.431, 0.3021], ["C", "8f", 0.1816, 0.1914, 0.0221], ["C", "8f", 0.1813, 0.2025, 0.8714], ["C", "8f", 0.2306, 0.0551, 0.6404], ["C", "8f", 0.2502, 0.2391, 0.1507], ["O", "8f", 0.0645, 0.079, 0.938], ["O", "8f", 0.1001, 0.1245, 0.1782], ["O", "8f", 0.1587, 0.0689, 0.4942], ["O", "8f", 0.1928, 0.028, 0.739]], "relaxed_in": "r²SCAN+rVV10", "before_relaxation": {"source": "a measured one from the Crystallography Open Database", "space_group": "C2/c", "cell": {"a": 11.593, "b": 18.052, "c": 9.195, "beta": 114.46}, "sites": [["Th", "4e", 0, 0.0187, 0.25], ["H", "8f", 0.093, 0.4267, 0.0706], ["H", "8f", 0.1261, 0.4228, 0.5218], ["H", "8f", 0.1368, 0.1736, 0.7866], ["H", "8f", 0.2472, 0.2293, 0.2473], ["C", "8f", 0.0557, 0.4279, 0.1427], ["C", "8f", 0.0757, 0.4267, 0.4129], ["C", "8f", 0.1081, 0.1275, 0.0442], ["C", "8f", 0.1309, 0.4311, 0.3052], ["C", "8f", 0.1812, 0.1913, 0.0209], ["C", "8f", 0.1826, 0.2043, 0.8725], ["C", "8f", 0.2302, 0.0539, 0.6352], ["C", "8f", 0.2485, 0.2375, 0.1481], ["O", "8f", 0.0627, 0.0803, 0.9337], ["O", "8f", 0.0967, 0.1227, 0.1728], ["O", "8f", 0.1624, 0.0653, 0.489], ["O", "8f", 0.1905, 0.0288, 0.7331]]}}, "measured": ["Measured at an unlisted temperature: a = 11.593 Å, b = 18.052 Å, c = 9.195 Å and β = 114.46° (Falaise et al., Inorganic chemistry, 2015; COD 4342379). The relaxed volume is 1.1% smaller. In the measured cell, the relaxed fractional coordinates put every atom but H within 0.10 Å of its measured place, and every H within 0.24 Å. A measured place of H is often rough, above all where it was found with X-rays, which hardly see H and put it too near the atom that it is bonded to."], "notes_on_the_results": {"notes": ["DFT reaches this structure both by itself and after a learned potential has taken the relaxation's first steps. No distortion of lower symmetry was looked for, except any that an order of spins or orbitals brings, so the crystal may be unstable against one.", "No moments survive from a start with parallel spins.", "The band gap is direct, at the zone-boundary point k = (0, 1, 0). Here k is in the reciprocal axes of the conventional cell."]}, "run_times": {"relaxation_and_ground_state": ["The learned potential PET-MAD, first guess at the structure, which DFT may not use (66 atoms): 25 s on 4 vCPUs (AMD EPYC).", "Our DFT code, r²SCAN+rVV10 single point, 4 runs (66 atoms): from 9 s (12 k-points) to 26 s (18 k-points, spin-polarised) on 16 vCPUs (AMD EPYC), summing to 79 s.", "Our DFT code, r²SCAN+rVV10 relaxation, 2 runs (66 atoms): 23 s (12 k-points, 7 steps) and 39 s (18 k-points, 8 steps) on 16 vCPUs (AMD EPYC).", "Our DFT code, r²SCAN+rVV10 single point with band energies, 2 runs (66 atoms, 18 k-points): 18 s (bands at 5 k-points) and 32 s (bands at 45 k-points) on 16 vCPUs (AMD EPYC).", "Our DFT code, r²SCAN+rVV10+SOC single point with band energies (66 atoms, 12 k-points, bands at 9 k-points): 34 s on 16 vCPUs (AMD EPYC).", "Together these used 62 vCPU-minutes."]}}